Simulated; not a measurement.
{"formula": "HfCo2Zn", "space_group": "P4/mmm", "property": "optical response and colour of a metal", "method": {"name": "r²SCAN", "program": "dft", "known_error": "In our tests on 21 metals, its reflectance near 633 nm missed the measured one by 4 percentage points in the median, but by 19 to 28 in copper, TiN and AuAl₂, and in an earlier test by 38 in VN."}, "notes": ["The spectrum is that of independent particles, without local fields or spin–orbit coupling. The free electrons' damping isn't calculated, but taken as 0.1 eV. The transitions between bands are smeared by 0.1 eV, and their lifetimes, which would smooth peaks and dips, are left out.", "A reflectance is a flat surface's at normal incidence, and the colour is that of its mirror reflection in daylight. They and ε are means over polarisations. The film is free-standing and has that mean ε, and the sunlight is AM1.5G. The sphere is far smaller than the wavelength, and a value for a range is a mean over photon energy.", "These are the figures of the magnetic order that is given, and can change much with that order. The plasma energy and colour can be far off if the moments are false.", "The lowest plasmon is taken as the first energy at which ε₁ rises through zero with an ε₂ under 2, or under 5 if that zero is sharp. The strongest peak of energy loss can lie far higher. Over 8 eV ε₁ often grazes zero, so the plasmon can be many eV wide, and another zero could have counted. Its energy hasn't been tested against measurement.", "The remaining notes are on the crystal's structure and ground state.", "r²SCAN puts the magnetic metals Cr, Fe and Co too low in energy beside many of their compounds, so one that has been made can seem unstable, most of all where that element is among its competing phases.", "r²SCAN can give a metal moments that are too large, or that the real one lacks, and can choose the wrong order."], "caution": "The crystal's structure or ground state is in some doubt; see the notes after the results.", "structure": {"cell": {"a": 4.088, "c": 3.216}, "sites": [["Hf", "1a", 0, 0, 0], ["Co", "2e", 0, 0.5, 0.5], ["Zn", "1c", 0.5, 0.5, 0]], "relaxed_in": "r²SCAN", "starting_structure": "a calculated one from the Open Quantum Materials Database"}, "values": {"unscreened_plasma_energy_of_free_electrons_eV": 1.57, "least_unscreened_plasma_energy_over_polarisations_eV": 1.44, "polarisation_of_plasmon_and_onset": "across c", "lowest_plasmon_eV": 15.49, "interband_onset_eV": null, "reflectance_percent": {"450 nm": 49, "550 nm": 53, "633 nm": 55, "650 nm": 55}, "permittivity_at_633_nm": {"ε1": 6.0, "ε2": 27}, "interband_ε2": {"0.5 eV": 51, "0.75 eV": 52, "1 eV": 43, "1.25 eV": 34, "1.5 eV": 30, "2 eV": 27, "3 eV": 18, "5 eV": 9.4}, "colour_CIELAB": {"L*": 78, "a*": 0, "b*": 4, "C*": 4}, "sunlight_absorbed_by_an_opaque_piece_percent": 44, "daylight_through_a_10_nm_film_percent": 19, "width_of_hyperbolic_range_eV": 0.0, "absorption_of_a_small_sphere_in_water_um2_per_um3": {"400 to 700 nm": 12, "700 to 1350 nm": 4.0}, "mean_interband_ε2_from_800_to_2500_nm": 42}, "ground_state": {"method": "r²SCAN", "program": "dft", "energy_above_hull_meV_per_atom": 73, "magnetic_order": "antiferromagnetic"}, "notes_on_the_results": {"notes": ["The free electrons' plasma energy is 1.57 eV (1.6 across c and 1.4 along c). The plasmon is given for light polarised across c, where the crystal conducts best. That polarisation's ε₁ first rises through zero at 0.14 eV, but with an ε₂ of 75 that is too damped to count as a plasmon. The lowest zero that is sharp, or has little loss, is the plasmon at 15.49 eV.", "Up to 8 eV, the mean ε₂ of the transitions between bands has a local peak of 56 at 0.8 eV. For light polarised across c, the ε₂ of the transitions between bands is already over 1 at 0.3 eV, the lowest energy that is looked at, so no onset is given. A clear window, in which it stays under 1 just above the plasmon, is looked for only where the plasmon lies under 5 eV.", "At 633 nm, depending on the polarisation, it reflects 54% across c and 57% along c, a contrast of 3 points.", "The absorption of a small sphere of it in water has no strong, clear peak between 0.5 and 5 eV, but rises to 52 μm² per μm³ by 5 eV. The sphere's plasmon needs ε₁ near −3.5 and a small ε₂.", "From 3.36 eV to 3.81 eV, ε₁ is negative for one polarisation and positive for another, and that is the widest of several such stretches. But to count as hyperbolic it has to be larger in size than ε₂ in both, and no such range is 0.05 eV wide. Within that stretch it comes nearest at 3.46 eV, where ε is 1.3 + 15i across c and −1.7 + 20i along c.", "The remaining notes are on the crystal's structure and ground state.", "Another structure of this formula, one from the Materials Project in space group Fm-3m, lies 43 meV per atom below the crystal."]}, "run_times": {"this_property": ["r²SCAN single point with independent-particle optics (8 atoms, 1,960 k-points, 980-point k-mesh for the optics, 138 bands, k·p interpolation between the k-points, spin-polarised): 64 s on 16 vCPUs (AMD EPYC)."]}}